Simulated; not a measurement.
{"formula": "Hf2IrSi2", "space_group": "Immm", "property": "Bader charges", "method": {"name": "r²SCAN, with Bader's analysis of the density", "program": "our DFT code", "known_error": "In our tests on over 100 crystals, our DFT code's and VASP's mean charges of an element differed by 0.01 e in the median, and by about 0.3 e at most, in perchlorates, where our DFT code's match a calculation with all the electrons."}, "notes": ["A Bader charge is not an oxidation state: in a salt it's usually smaller, and in an alloy it also counts how the atoms share the space.", "Our own script averages the atoms' charges, and gives any maximum of the density on a bond between two like atoms of a non-metal or metalloid to those atoms.", "Electrons between the atoms, as in an electride, count as an atom's unless the density has a maximum there.", "The values leave out spin–orbit coupling."], "values": {"mean_charges_e": {"Hf": 1.56, "Ir": -2.24, "Si": -0.44}, "mean_basin_volumes_Å3": {"Hf": 13.9, "Ir": 23.2, "Si": 15.1}}, "structure": {"cell": {"a": 3.769, "b": 5.283, "c": 8.151}, "sites": [["Hf", "4i", 0, 0, 0.2931], ["Ir", "2b", 0, 0.5, 0.5], ["Si", "4g", 0, 0.2763, 0]], "relaxed_in": "r²SCAN", "starting_structure": "a calculated one from the Alexandria database"}, "ground_state": {"method": "r²SCAN", "program": "our DFT code", "energy_above_hull_meV_per_atom": 45, "magnetic_order": "none"}, "notes_on_the_results": {"notes": ["The remaining notes are on the crystal's structure and ground state.", "The crystal lies 45 meV per atom above another structure of this formula, one from Alexandria in space group P4/mbm."]}, "run_times": {"this_property": ["Our DFT code, r²SCAN single point with Bader charges (5 atoms, 1,080 k-points): 17 s on 4 vCPUs (AMD EPYC)."]}}